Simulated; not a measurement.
{"material": "amorphous B₀.₆Tm₀.₄O₁.₅ on 4H-SiC", "family": "amorphous insulators on GaN and silicon carbide", "design": {"channel": "4H-SiC", "host": "B", "guest": "Tm", "share": 0.4, "nitrogen": 0}, "what": "one cell of amorphous B₀.₆Tm₀.₄O₁.₅", "formula": "Tm19B29O72", "method": "Quenched from the melt with the learned potential PET-MAD, which also gave the vibrations, and relaxed with its cell in r²SCAN (our DFT code). The gap with vibrations is from one snapshot, so its difference from the gap at rest is noisy. A gap is at Γ. It passes over one filled level for every 20 anions, and up to as many empty ones that are spread over fewer than ten atoms. The optical permittivity is from r²SCAN in VASP.", "check_against_measurements": {"summary": "Barriers for holes were compared with 18 photoemission values from three groups, mostly of simple oxides on GaN. A change of insulator within one group's values was 0.63 eV off, against 1.03 eV for predicting no change, but among the metal oxides alone it was hardly better than predicting no change. Barriers for electrons failed the same check (1.6 eV off, no better than no change), and oxynitrides, the interface's own dipole and the other properties are unchecked.", "properties": {"barrier for holes": {"bar": "missed, with an error in a change of 0.63 eV, where 0.5 was allowed and predicting no change gives 1.03", "least_change_taken_as_resolved": "0.65 eV"}}, "failed": {"barrier for electrons": "an error in a change of 1.63 eV, against a bar of 0.50 and 1.60 for predicting no change"}}, "known_limit": "Against 12 measured cases on GaN and SiC, ten of this method's conduction edges were within about 0.8 eV, as often high as low. MgO's was about 3 eV too low, and that of an oxide of Al and Ti 1.5 eV too high. So a change in the barrier for electrons between insulators was no better than predicting none. Where our DFT code holds a lanthanide's 4f shell in the core, it uses pslibrary's PAW files with an added f projector. That projector was set by agreement with VASP, so a repeat in VASP isn't wholly independent.", "caveats": ["The learned potential treated Tm as Lu. DFT has Tm with its 4f shell in the core, so the edges leave out any 4f levels.", "By our own rule, a cell is partly crystallised if its cations' strongest Bragg peak is over half a perfect crystal's. Glassy ones have 0.15 to 0.4 of it, and some lie between.", "The hybrid's gaps of these glasses can miss those of real films by about 2 eV either way. Silica's is 9.9 eV against a measured 8.9 (Afanas'ev and Stesmans, 2000), and MgO's barriers on GaN are 2.3 eV for holes and 0.1 for electrons, against a measured 1.2 and 2.8 (Supardan and colleagues, 2019)."], "quench_ps": 14.7, "partly_crystallised": false, "density_g_cm3": 5.34, "optical_permittivity_zz": 2.853, "gap_ev": {"r2scan": 4.91, "hse06": 6.041, "dielectric_dependent_pbe0": 7.761, "dielectric_dependent_pbe0_with_vibrations": 7.623}, "cations": {"B": {"anions_around": 3.138, "median_bond_angstrom": 1.385}, "Tm": {"anions_around": 7.053, "median_bond_angstrom": 2.282}}, "largest_force_left_ev_angstrom": 0.025, "structure_from_learned_potential": {"lattice_angstrom": [[11.343, 0.0, 0.0], [0.0, 11.343, 0.0], [0.0, 0.0, 11.343]], "sites_fractional": [["O", 0.512, 0.7117, 0.6133], ["O", 0.2213, 0.2705, 0.3617], ["O", 0.8459, 0.6243, 0.9786], ["O", 0.8083, 0.4082, 0.598], ["O", 0.3839, 0.9584, 0.6815], ["B", 0.898, 0.4909, 0.6628], ["B", 0.8944, 0.1879, 0.9638], ["O", 0.042, 0.2937, 0.2562], ["O", 0.1557, 0.5453, 0.1624], ["Tm", 0.8852, 0.7025, 0.2966], ["O", 0.3466, 0.8233, 0.8382], ["O", 0.437, 0.1872, 0.7751], ["B", 0.466, 0.0374, 0.443], ["O", 0.8729, 0.2468, 0.0693], ["B", 0.0434, 0.3957, 0.8325], ["O", 0.6778, 0.4518, 0.4457], ["B", 0.587, 0.3738, 0.7387], ["O", 0.8508, 0.6713, 0.4857], ["O", 0.474, 0.908, 0.4756], ["B", 0.3553, 0.4869, 0.4519], ["B", 0.8189, 0.5462, 0.0623], ["Tm", 0.9948, 0.1116, 0.1576], ["B", 0.63, 0.9013, 0.9476], ["B", 0.0107, 0.8454, 0.1407], ["B", 0.3583, 0.1475, 0.8554], ["O", 0.375, 0.0099, 0.3505], ["O", 0.4311, 0.5597, 0.5074], ["O", 0.5486, 0.4883, 0.7305], ["B", 0.4336, 0.4663, 0.0053], ["O", 0.6953, 0.7089, 0.253], ["Tm", 0.3684, 0.22, 0.0974], ["O", 0.9856, 0.1816, 0.6832], ["O", 0.6177, 0.1, 0.7001], ["Tm", 0.6695, 0.28, 0.0156], ["O", 0.659, 0.3342, 0.8233], ["B", 0.9946, 0.8694, 0.8078], ["Tm", 0.8735, 0.8571, 0.5684], ["O", 0.7264, 0.7758, 0.6527], ["O", 0.2531, 0.5188, 0.3987], ["O", 0.463, 0.5458, 0.9171], ["B", 0.4906, 0.0266, 0.0544], ["B", 0.7898, 0.4213, 0.4754], ["Tm", 0.7949, 0.7377, 0.8329], ["Tm", 0.5937, 0.288, 0.3807], ["O", 0.203, 0.6589, 0.917], ["Tm", 0.5824, 0.8913, 0.6485], ["O", 0.7361, 0.1876, 0.495], ["O", 0.2281, 0.097, 0.6443], ["O", 0.833, 0.5766, 0.7201], ["O", 0.0736, 0.9417, 0.113], ["B", 0.038, 0.2963, 0.6802], ["O", 0.0762, 0.0335, 0.3338], ["Tm", 0.0711, 0.4403, 0.4248], ["B", 0.409, 0.6541, 0.5877], ["Tm", 0.1777, 0.7375, 0.7498], ["O", 0.741, 0.875, 0.9942], ["O", 0.1191, 0.3109, 0.784], ["O", 0.9894, 0.0055, 0.5165], ["O", 0.8087, 0.1845, 0.8831], ["O", 0.1031, 0.9227, 0.7888], ["B", 0.2394, 0.469, 0.1313], ["B", 0.6066, 0.6936, 0.1876], ["O", 0.6828, 0.2891, 0.2239], ["Tm", 0.0443, 0.6246, 0.0099], ["O", 0.0847, 0.3199, 0.567], ["O", 0.3222, 0.0287, 0.8646], ["O", 0.3825, 0.0288, 0.1071], ["O", 0.3368, 0.5113, 0.0685], ["O", 0.2862, 0.8239, 0.3876], ["O", 0.518, 0.6765, 0.1241], ["Tm", 0.2016, 0.6799, 0.2972], ["O", 0.003, 0.1332, 0.9606], ["O", 0.054, 0.7449, 0.1892], ["O", 0.0439, 0.4549, 0.9298], ["B", 0.6828, 0.0807, 0.4806], ["B", 0.3428, 0.2919, 0.3608], ["O", 0.8916, 0.9059, 0.7605], ["O", 0.6276, 0.6466, 0.8374], ["B", 0.9776, 0.6481, 0.5245], ["O", 0.9954, 0.7611, 0.8652], ["O", 0.9877, 0.5304, 0.5798], ["O", 0.955, 0.3944, 0.7387], ["O", 0.7158, 0.9755, 0.5243], ["O", 0.4861, 0.3648, 0.0294], ["B", 0.3747, 0.8972, 0.4051], ["B", 0.8143, 0.9187, 0.0827], ["O", 0.7445, 0.4531, 0.06], ["Tm", 0.7804, 0.2199, 0.6957], ["B", 0.5373, 0.1845, 0.7067], ["B", 0.338, 0.0565, 0.6207], ["B", 0.353, 0.9316, 0.798], ["O", 0.5389, 0.1336, 0.0277], ["O", 0.2368, 0.3533, 0.1627], ["O", 0.2882, 0.215, 0.9214], ["Tm", 0.1105, 0.1443, 0.5053], ["B", 0.1637, 0.2666, 0.2346], ["O", 0.1885, 0.1575, 0.1753], ["O", 0.3942, 0.3697, 0.4412], ["B", 0.5525, 0.5615, 0.8334], ["O", 0.8914, 0.829, 0.1194], ["O", 0.6155, 0.8893, 0.8338], ["O", 0.0402, 0.6308, 0.4022], ["O", 0.5751, 0.0912, 0.4127], ["O", 0.824, 0.0256, 0.1255], ["B", 0.998, 0.9673, 0.4014], ["Tm", 0.8495, 0.3707, 0.2105], ["O", 0.0251, 0.7387, 0.5976], ["O", 0.561, 0.2941, 0.6484], ["O", 0.8926, 0.5523, 0.1654], ["Tm", 0.2445, 0.9599, 0.2115], ["O", 0.3019, 0.672, 0.6317], ["O", 0.2827, 0.7861, 0.1525], ["Tm", 0.361, 0.7168, 0.0027], ["Tm", 0.678, 0.6041, 0.6034], ["Tm", 0.1253, 0.1115, 0.8225], ["O", 0.8795, 0.4076, 0.397], ["O", 0.9305, 0.8761, 0.3667], ["O", 0.4048, 0.1054, 0.5336], ["O", 0.5383, 0.9195, 0.0266], ["O", 0.4204, 0.2455, 0.285]]}, "structure_after_r2scan": {"lattice_angstrom": [[11.15, -0.151, 0.004], [-0.151, 11.703, -0.064], [0.004, -0.064, 11.142]], "sites_fractional": [["O", 0.5082, 0.7205, 0.6112], ["O", 0.2212, 0.2764, 0.3661], ["O", 0.8417, 0.6242, 0.9806], ["O", 0.8128, 0.4053, 0.6006], ["O", 0.3729, 0.9595, 0.6741], ["B", 0.8972, 0.4926, 0.6669], ["B", 0.8905, 0.181, 0.9645], ["O", 0.0379, 0.2888, 0.2625], ["O", 0.1531, 0.5425, 0.166], ["Tm", 0.8868, 0.6993, 0.299], ["O", 0.341, 0.8301, 0.8356], ["O", 0.4354, 0.186, 0.769], ["B", 0.471, 0.0368, 0.4387], ["O", 0.8704, 0.237, 0.0728], ["B", 0.0413, 0.3967, 0.8442], ["O", 0.6777, 0.4495, 0.4497], ["B", 0.5848, 0.3676, 0.7304], ["O", 0.8511, 0.6693, 0.4892], ["O", 0.4773, 0.9117, 0.4733], ["B", 0.3639, 0.491, 0.4475], ["B", 0.8196, 0.543, 0.0617], ["Tm", 0.9926, 0.1081, 0.1608], ["B", 0.6281, 0.9022, 0.9527], ["B", 0.0081, 0.8432, 0.1432], ["B", 0.3568, 0.1458, 0.8518], ["O", 0.3817, 0.0071, 0.3426], ["O", 0.4401, 0.5649, 0.5052], ["O", 0.5428, 0.4761, 0.7226], ["B", 0.432, 0.4643, 0.0063], ["O", 0.6908, 0.7032, 0.2654], ["Tm", 0.3646, 0.2216, 0.0984], ["O", 0.9845, 0.1918, 0.6787], ["O", 0.6162, 0.0985, 0.6953], ["Tm", 0.6688, 0.2805, 0.0125], ["O", 0.655, 0.3324, 0.8188], ["B", 0.9959, 0.8696, 0.8154], ["Tm", 0.8775, 0.8555, 0.571], ["O", 0.7254, 0.7772, 0.6524], ["O", 0.2621, 0.5219, 0.3917], ["O", 0.4624, 0.5385, 0.9143], ["B", 0.4867, 0.0338, 0.0528], ["B", 0.792, 0.4235, 0.478], ["Tm", 0.7901, 0.7373, 0.8367], ["Tm", 0.5971, 0.284, 0.3855], ["O", 0.2042, 0.6533, 0.9086], ["Tm", 0.5838, 0.8929, 0.6475], ["O", 0.7494, 0.1824, 0.493], ["O", 0.2246, 0.1018, 0.638], ["O", 0.8295, 0.5757, 0.7216], ["O", 0.0691, 0.9394, 0.1142], ["B", 0.0406, 0.3046, 0.6858], ["O", 0.0785, 0.0346, 0.3363], ["Tm", 0.0768, 0.446, 0.4304], ["B", 0.4079, 0.6579, 0.5825], ["Tm", 0.1748, 0.7402, 0.7452], ["O", 0.7372, 0.8694, 0.0012], ["O", 0.1147, 0.3119, 0.7971], ["O", 0.992, 0.006, 0.5228], ["O", 0.8047, 0.1849, 0.8809], ["O", 0.1039, 0.9249, 0.7924], ["B", 0.2372, 0.4681, 0.1345], ["B", 0.6098, 0.6943, 0.1866], ["O", 0.6853, 0.2922, 0.2246], ["Tm", 0.0452, 0.6255, 0.0105], ["O", 0.0935, 0.3306, 0.5743], ["O", 0.3195, 0.0306, 0.8616], ["O", 0.3747, 0.0344, 0.1014], ["O", 0.337, 0.5116, 0.0718], ["O", 0.285, 0.8289, 0.384], ["O", 0.5294, 0.6838, 0.1089], ["Tm", 0.2052, 0.6803, 0.2957], ["O", 0.9962, 0.1232, 0.9598], ["O", 0.0564, 0.7451, 0.1854], ["O", 0.0394, 0.4526, 0.9452], ["B", 0.6919, 0.078, 0.4788], ["B", 0.3449, 0.2963, 0.3638], ["O", 0.89, 0.9002, 0.7678], ["O", 0.62, 0.6404, 0.8179], ["B", 0.9788, 0.648, 0.5275], ["O", 0.9973, 0.7646, 0.8736], ["O", 0.9899, 0.5345, 0.5841], ["O", 0.9576, 0.4006, 0.7448], ["O", 0.7223, 0.9758, 0.5227], ["O", 0.4834, 0.3663, 0.0313], ["B", 0.3773, 0.9002, 0.4008], ["B", 0.81, 0.9129, 0.0934], ["O", 0.7523, 0.4458, 0.0528], ["Tm", 0.7807, 0.225, 0.6918], ["B", 0.5364, 0.1804, 0.6992], ["B", 0.3336, 0.0575, 0.6145], ["B", 0.3452, 0.9353, 0.7937], ["O", 0.5357, 0.1385, 0.0254], ["O", 0.2344, 0.355, 0.1642], ["O", 0.2854, 0.2112, 0.9182], ["Tm", 0.1016, 0.1562, 0.504], ["B", 0.1617, 0.2675, 0.2376], ["O", 0.1865, 0.1619, 0.1768], ["O", 0.4005, 0.3774, 0.4398], ["B", 0.5476, 0.5517, 0.8239], ["O", 0.8852, 0.8261, 0.132], ["O", 0.6123, 0.8836, 0.8371], ["O", 0.0444, 0.6312, 0.4046], ["O", 0.5829, 0.09, 0.4105], ["O", 0.8206, 0.0171, 0.1367], ["B", 0.0044, 0.9655, 0.4069], ["Tm", 0.8566, 0.3706, 0.2076], ["O", 0.027, 0.7385, 0.6017], ["O", 0.5635, 0.2861, 0.6381], ["O", 0.8912, 0.5529, 0.1681], ["Tm", 0.2443, 0.9533, 0.2075], ["O", 0.2963, 0.6697, 0.6221], ["O", 0.2881, 0.7841, 0.1465], ["Tm", 0.3644, 0.7144, 0.9926], ["Tm", 0.6722, 0.6089, 0.6021], ["Tm", 0.1222, 0.1126, 0.8192], ["O", 0.8828, 0.4135, 0.3971], ["O", 0.9438, 0.8691, 0.373], ["O", 0.4066, 0.1034, 0.5286], ["O", 0.5385, 0.9314, 0.0315], ["O", 0.4211, 0.2439, 0.2897]]}, "run_times": ["r²SCAN and HSE06 on the channel's crystal in our DFT code (8 atoms): 8 s on 16 vCPUs (Intel Xeon).", "melt, quench and vibrations of the glass with PET-MAD, 6 runs (120 atoms): 2,386 to 2,698 s each on 4 vCPUs (AMD EPYC).", "r²SCAN relaxation of the glass in our DFT code, 6 runs (120 atoms): 343 to 476 s each on 16 vCPUs (AMD EPYC, Intel Xeon).", "levels of the glass in our DFT code, once with HSE06 and twice with dielectric-dependent PBE0, 6 runs (120 atoms): 217 to 1,059 s each on 16 vCPUs (AMD EPYC, Intel Xeon).", "melt and quench of the insulator on the channel with PET-MAD, 10 runs (285 atoms): 696 to 2,071 s each on 16 vCPUs (AMD EPYC, Intel Xeon).", "r²SCAN relaxation of the stack in our DFT code, 10 runs (381 atoms): 210 to 502 s each on 16 vCPUs (AMD EPYC, Intel Xeon)."]}